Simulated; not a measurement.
{"formula": "Hg2Cd3SeS4", "space_group": "I-4m2", "property": "band gap's change with temperature", "method": {"name": "the non-adiabatic theory of Allen, Heine and Cardona, with r²SCAN's electrons and harmonic phonons from displaced atoms in a supercell", "program": "VASP 6.6.1, with our DFT code for the Born charges and the electronic permittivity; UPET 0.3.1 for the learned potentials; phonopy 4.13.0 to test the phonons; and our own scripts for the force constants, the longest polar waves and Fröhlich's estimate", "known_error": "In our tests on tetrahedral group IV, III–V and II–VI semiconductors, 12 slopes near 300 K were typically 12% off measurement, mostly too gentle, and 15 zero-point shifts 40% off (most against the values in Miglio et al., arXiv:2011.12765), mostly too large in size, but other crystals may err far more: in LiH the method missed nearly all of the gap's measured fall from 0 to 300 K."}, "notes": ["The phonons were calculated in one supercell, of 90 atoms and with one wave vector for its electrons, and interpolated to a mesh of 18×18×18, with a correction for longer polar waves.", "A broadening of the levels by 20 meV leaves the polar phonons' part of the slope unsure by about 20%, and usually too steep.", "The interpolation has the atoms' dipoles but not their quadrupoles, which overstates the piezoelectric coupling to sound, and can steepen the gap's fall by a few hundredths of a meV/K.", "With Hg, spin–orbit coupling can change an edge and its shift.", "Each shift, and each change of the cell, is from the static crystal, whose atoms are at rest. A band edge's shift is positive upward in energy. The edges' wave vectors are the ground state's, and a real or warm crystal may order its valleys otherwise. Excitons, spin–orbit coupling and the phonons' anharmonicity are left out.", "The vibrations are calculated without rVV10, in the cell that was relaxed with it.", "The real gap of some compounds of Hg widens with warming. If this is such a crystal, even the slope's sign may be wrong. After our tests, and with our DFT code, this method gave PbTe +0.03 meV/K in all and −0.08 at a fixed lattice, against a measured +0.3 to +0.5 (quoted in arXiv:1809.02643).", "Fröhlich's binding, αħω, is what the field of the polar phonons alone would give a carrier at its band edge, and is only for comparison. Its mass is the square of the mean of √m over directions and over the edge's bands, a polar phonon's energy from the edge."], "caution": "Some of these results are doubtful; see the notes after them.", "values": {"slope_at_300_K_meV_per_K": null, "zero_point_shift_meV": null, "shift_at_300_K_meV": null}, "structure": {"cell": {"a": 4.186, "c": 29.56}, "sites": [["Hg", "4e", 0, 0, 0.1953], ["Cd", "2a", 0, 0, 0], ["Cd", "4e", 0, 0, 0.4029], ["Se", "2c", 0, 0.5, 0.25], ["S", "4f", 0, 0.5, 0.0486], ["S", "4f", 0, 0.5, 0.6455]], "relaxed_in": "r²SCAN+rVV10", "starting_structure": "a calculated one, made by putting other elements into a structure from the Materials Project or the Crystallography Open Database and relaxing it with the learned potential PET-OMat"}, "ground_state": {"method": "r²SCAN+rVV10", "program": "our DFT code", "energy_above_hull_meV_per_atom": 20, "band_gap_eV": 0.49, "band_gap_with_spin_orbit_eV": 0.45, "magnetic_order": "none"}, "notes_on_the_results": {"notes": ["No value is given.", "In r²SCAN a phonon branch is imaginary or nearly so between the wave vectors that were calculated.", "Either the crystal is close to a distortion or the interpolation fails, and harmonic averages can't be trusted.", "The run's numbers follow all the same, and may be far off.", "Relaxed again for the vibrations, in the same cell, the atoms move by up to 0.01 Å.", "At a fixed lattice, zero-point motion moves the valence edge (at Γ) by +46 meV and the conduction edge (at Γ) by −23, and so the gap by −69.", "At 300 K these are +17, +28 and +11 meV.", "For comparison, the long-range field of polar phonons alone would bind a hole by 29 meV (α = 1.2, with ⟨√m⟩² = 0.63 electron masses), and an electron by 10 meV (α = 0.41, with ⟨√m⟩² = 0.078 electron masses).", "That is Fröhlich's αħω, with ε∞ = 7.5, ε₀ = 13.8 and a mean polar phonon of 25 meV.", "The phonons' mean energy is 19 meV.", "The atoms' root mean square displacements along one axis at 0 and 300 K are, in pm: S 5.5 and 15.0; Se 5.0 and 19.5; Cd 4.8 and 15.8; Hg 5.3 and 24.5.", "The crystal distorts, or has imaginary modes at rest or under a slight strain, in the learned potential PET-OMAD, which relaxes the structure in place of DFT.", "The thermal expansion is left out, since in the learned potential PET-MAD, which relaxes the structure in place of DFT, the crystal's phonons, averaged over its pulls and pushes, have an imaginary mode of 21i cm⁻¹.", "It may be unstable, or turn so under a slight strain, but a potential can also invent such a mode.", "Without the expansion there are no totals.", "At a fixed lattice, the gap changes by +0.221 meV/K near 300 K.", "None of these shifts is settled.", "Halving that mesh moves the shifts at 0 and 300 K by 21 and 13 meV, and the slope by 0.02 meV/K, so they are rough.", "Some phonons come out imaginary or next to zero from the interpolation, and the imaginary ones are left out.", "Se and Hg move so far that anharmonicity, which is left out, probably matters at 300 K.", "A second run, in a wider supercell, could outlast the 20 hours that a run is given here.", "In VASP's runs for the vibrations, the gap between the wave vectors of the ground state's edges is 0.52 eV before any shift.", "The remaining notes are on the crystal's structure and ground state.", "In r²SCAN+rVV10, a gap as narrow as this crystal's is often half the real one, or less."]}, "run_times": {"this_property": ["Our DFT code, r²SCAN single point (10 atoms, 243 k-points): 19 s on 4 vCPUs (AMD EPYC).", "Our DFT code, r²SCAN DFPT permittivity and Born charges with their ground state (10 atoms, 243 k-points, further k-points of its own for the field's response): 78 s on 16 vCPUs (AMD EPYC).", "The learned potential PET-OMAD, relaxation, and quasi-harmonic phonons in supercells (10-atom unit cell): 39 s on 4 vCPUs (Intel Xeon).", "The learned potential PET-MAD, relaxation, and quasi-harmonic phonons in supercells (10-atom unit cell): 82 s on 4 vCPUs (AMD EPYC)."]}}